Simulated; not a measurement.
{"formula": "V2Rh9Pt", "space_group": "P4/mmm", "property": "electric field gradients and quadrupole couplings", "method": {"name": "r²SCAN", "program": "dft", "known_error": "These runs use's own PAW data, which differ from the ground state's."}, "notes": ["The gradients are for atoms at rest. Vzz is the tensor's principal value of largest size. A coupling is the size of eQVzz/h, for the isotope's tabulated quadrupole moment Q (Stone, IAEA, INDC(NDS)-0833, 2021). A site's number counts its element's sites in the structure's order.", "Spin–orbit coupling is left out, which can move the gradients at and beside Pt. In our tests it moved some heavy elements' by next to nothing, and Bi's in Bi₂Se₃ by over half.", "We haven't compared a gradient at Pt with measurement, so the known error doesn't cover it."], "caution": "Some of these results are doubtful; see the notes after them.", "structure": {"cell": {"a": 3.795, "c": 11.395}, "sites": [["V", "2g", 0, 0, 0.3321], ["Rh", "1c", 0.5, 0.5, 0], ["Rh", "2e", 0, 0.5, 0.5], ["Rh", "2h", 0.5, 0.5, 0.3365], ["Rh", "4i", 0, 0.5, 0.1747], ["Pt", "1a", 0, 0, 0]], "relaxed_in": "r²SCAN", "starting_structure": "a calculated one from the Alexandria database"}, "values": {"sites": {"V": {"Vzz_1e21_V_per_m2": -0.41, "asymmetry": 0.0, "isotope": "51V", "quadrupole_coupling_size_MHz": 0.511, "highest_NQR_line_MHz": 0.11}, "Rh1": {"Vzz_1e21_V_per_m2": 2.28, "asymmetry": 0.0}, "Rh2": {"Vzz_1e21_V_per_m2": -3.13, "asymmetry": 0.41}, "Rh3": {"Vzz_1e21_V_per_m2": -3.51, "asymmetry": 0.0}, "Rh4": {"Vzz_1e21_V_per_m2": -0.71, "asymmetry": 0.29}, "Pt": {"Vzz_1e21_V_per_m2": 1.89, "asymmetry": 0.0, "Vzz_axis": "along c"}}}, "ground_state": {"method": "r²SCAN", "program": "dft", "energy_above_hull_meV_per_atom": 17, "magnetic_order": "none"}, "notes_on_the_results": {"notes": ["At Pt, a coarser mesh of k-points changes the gradient by 11%.", "By Löwdin's projections in the DFT code, Pt's d orbitals hold 8.91 electrons, and dxy + dx²−y² − (dxz + dyz)/2 − dz² is −0.04, with z along the axis of Vzz. These counts move charge from anions to cations, so they compare only between sites with like neighbours, and to about 0.03 electron. A positive imbalance makes Vzz more positive, but uneven p orbitals, which aren't counted, often outweigh it.", "The gradient at Pt is what is left of large parts that cancel.", "At V, Rh1, Rh2, Rh3 and Rh4, a coarser mesh of k-points may change the gradient by up to a quarter, or by 0.04 × 10²¹ V/m² where it is small."]}, "run_times": {"this_property": ["r²SCAN single point with electric field gradients (12 atoms, 1,152 k-points): 3.3 min on 4 vCPUs (Intel Xeon).", "r²SCAN single point with electric field gradients on a coarser k-mesh as a check (12 atoms, 486 k-points): 33 s on 4 vCPUs (Intel Xeon).", "r²SCAN single point (12 atoms, 486 k-points): 20 s on 4 vCPUs (AMD EPYC).", "Together these used 17 vCPU-minutes."]}}